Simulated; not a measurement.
{"formula": "MnS", "space_group": "F-43m", "property": "the electronic and static permittivities, Born charges and optical vibrations at Γ", "method": {"name": "a repeat of the dielectric response, starting from the crystal as relaxed in r²SCAN", "program": "VASP 6.6.1", "the_first_calculation_was_run_in": "r²SCAN, with HSE06's ε∞", "as_run": ["The repeat took the electronic permittivity from our DFT code, so it doesn't test that."], "by_quantity": ["static permittivity: r²SCAN, with HSE06's ε∞; with our DFT code's ε∞"], "the_first_calculation_in_general": "Perturbation theory gives the electronic permittivity and, except in most magnets, the Born charges. Where it can't take the ground state's functional, another stands in. Harmonic vibrations give the ions' part. Against measurements, r²SCAN's electronic permittivity was typically 5% off (HSE06's 2%), at worst 31% high or 66% low, and the top frequency 3%. Across 120 crystals, r²SCAN's static permittivity was typically 4% off below 20, and 21% above. Our DFT code gives the electrons' response and force constants. A repeat uses VASP. Our own scripts take slopes where runs give only forces or Berry phases, impose symmetry and sum rules, find the modes, and apply Gonze and Lee's formulas."}, "notes": ["The repeat took the electronic permittivity from our DFT code, so it doesn't test that."], "structure": {"cell": {"a": 5.541}, "sites": [["Mn", "4a", 0, 0, 0], ["S", "4c", 0.25, 0.25, 0.25]], "relaxed_in": "r²SCAN", "starting_structure": "a measured one from the Crystallography Open Database"}, "values": {"static_permittivity": "7.6 (with our DFT code's ε∞)", "lowest_optical_vibration_at_Γ_in_cm⁻¹": 286, "highest_vibration_at_Γ_without_the_longitudinal_shift_in_cm⁻¹": 286, "highest_vibration_at_Γ_with_the_longitudinal_shift_in_cm⁻¹": 350}, "notes_on_the_results": {"notes": ["VASP calculated the Born charges from Berry phases, and the vibrations at Γ from displacements, in r²SCAN, for the crystal as our DFT code relaxed it, in its magnetic order and averaged over that order's domains.", "Born charges in e, as means over directions: Mn +1.90, S −1.90.", "Optical vibrations at Γ, without the longitudinal shift, in cm⁻¹: 286* (×3). Those marked * are infrared-active. With our DFT code's electronic permittivity, the highest frequency with the field of a long polar wave is 350 cm⁻¹.", "With our DFT code's electronic part, whose mean is 5.07, VASP's charges and vibrations give a static permittivity of 7.60."]}, "run_times": {"this_calculation": ["VASP, r²SCAN forces in one displaced cell for Γ phonons, 4 runs (8 atoms, 5×5×5 k-mesh, spin-polarised): 4.3 to 7.8 min each on 16 vCPUs, summing to 24 min.", "VASP, r²SCAN single point with Berry-phase polarisation, 5 runs (8 atoms, 6×6×6 k-mesh, spin-polarised): 3.6 to 12 min each on 16 vCPUs (Intel Xeon), summing to 45 min.", "Together these used 18 vCPU-hours."]}}